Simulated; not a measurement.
{"formula": "Sc3BrCl7", "space_group": "Cm", "property": "one free layer's structure and bands, and the energy to peel it off the crystal", "method": {"name": "r²SCAN+rVV10", "program": "dft", "known_error": "Layers with moments or a Hubbard U are all but untested against measurement, and in our tests of r²SCAN+rVV10 on others its exfoliation energies lay within the wide scatter of measurements for three crystals and 35% under the one measurement for a fourth, and of gapless layers only graphene has been compared, whose work function it put 0.3 eV too low."}, "notes": ["The layer is polar, so its work functions are for its lower face and then its upper one, by the heights in its structure.", "The layer's values leave out spin–orbit coupling.", "The free layer keeps the order of spins that it has within the crystal, and no other was tried.", "Without a Hubbard U, r²SCAN can turn an insulating oxide or halide with moments into a metal, so the real layer may have a gap.", "The shortest contact between the crystal's layers is Br–Cl.", "The layer was relaxed with about 14 Å of vacuum between its images, keeping its symmetry, and wasn't tested for distortions or unstable vibrations. Its cell is converged to about 0.3% by its stress, with any steps made between relaxations in fixed cells.", "The space group and the ground state are the bulk crystal's, as are the sizes of the errors in the later notes, though their warnings about the method hold for the layer too.", "The remaining notes are on the crystal's structure and ground state.", "Without a U, r²SCAN+rVV10 can turn an insulating oxide or halide with moments into a metal.", "r²SCAN+rVV10 can give a metal moments that are too large, or that the real one lacks, and can choose the wrong order."], "caution": "Some of these results are doubtful; see the notes after them.", "values": {"exfoliation_energy_meV_per_Å2": 11.5, "exfoliation_energy_meV_per_atom": 49, "exfoliation_energy_from_a_better_stacking_meV_per_Å2": 11.9, "layer_band_gap_eV": 0.0, "layer_states_at_fermi_level_per_eV_per_atom": 0.42, "layer_gap_of_one_spin_eV": 3.99, "layer_work_function_eV": [4.38, 4.3], "layer_step_in_vacuum_level_eV": 0.08, "layer_magnetic_order": "ferromagnetic", "layer_net_moment_μB_per_formula_unit": 1.0, "layer_thickness_between_outermost_nuclei_Å": 3.2, "layer_strain_when_freed_percent": {"least": -0.1, "greatest": 0.1}, "layer_spacing_in_the_crystal_Å": 5.95, "shortest_contact_between_layers_Å": 3.59}, "structure": {"free_layer": {"layer_group_in_its_standard_setting": "p3m1", "cell": {"a": 7.34, "b": 7.34, "gamma": 120.0}, "columns": ["element", "x", "y", "height_Å", "moment_within_its_sphere_μB"], "atoms": [["Sc", 0.1659, 0.3318, -0.097, 0.21], ["Sc", 0.1659, 0.8341, -0.097, 0.21], ["Sc", 0.6682, 0.8341, -0.097, 0.21], ["Br", 0.3333, 0.6667, 1.598, 0.0], ["Cl", 0.0, 0.0, -1.598, 0.01], ["Cl", 0.0137, 0.5069, -1.472, 0.0], ["Cl", 0.4931, 0.5069, -1.472, 0.0], ["Cl", 0.4931, 0.9863, -1.472, 0.0], ["Cl", 0.3202, 0.1601, 1.285, 0.0], ["Cl", 0.8399, 0.1601, 1.285, 0.0], ["Cl", 0.8399, 0.6798, 1.285, 0.0]], "relaxed_in": "r²SCAN+rVV10"}, "bulk_crystal": {"cell": {"a": 12.696, "b": 7.35, "c": 8.586, "beta": 136.11}, "sites": [["Sc", "2a", 0, 0, 0], ["Sc", "4b", 0.2494, 0.2488, 1.0023], ["Br", "2a", 0.6957, 0, 0.7205], ["Cl", "2a", 0.2141, 0, 0.7712], ["Cl", "2a", 0.2884, 0, 0.2531], ["Cl", "2a", 0.7858, 0, 0.2329], ["Cl", "4b", 0.0261, 0.2394, 0.2323], ["Cl", "4b", 0.4722, 0.2594, 0.7678]], "relaxed_in": "r²SCAN+rVV10", "starting_structure": "a calculated one from the Alexandria database"}}, "ground_state": {"method": "r²SCAN+rVV10", "program": "dft", "energy_above_hull_meV_per_atom": 21, "magnetic_order": "ferromagnetic", "kind_of_order_is_decided_in_this_method": false}, "notes_on_the_results": {"notes": ["By an estimate from runs of rigid layers, the crystal would gain 0.4 meV/Å² by sliding its layers to another stacking.", "The layer is a half-metal, whose Fermi level lies in the gap of one spin.", "The remaining notes are on the crystal's structure and ground state.", "The magnetic order is undecided, since the lowest states are too close to rank with confidence.", "The ground state's Fermi level lies about 0.2 eV above a gap of about 3.5 eV, with 1 electron between them for every 11 atoms."]}, "run_times": {"this_property": ["r²SCAN+rVV10 single point, 9 runs (11 atoms, spin-polarised): from 26 s (64 k-points, cell with vacuum) to 2.7 min (704 k-points) on 16 vCPUs (Intel Xeon), summing to 17 min.", "r²SCAN+rVV10 relaxation in a fixed cell, 2 runs (11 atoms, 64 k-points, spin-polarised, cell with vacuum, 4 steps): 19 to 22 s each on 16 vCPUs (Intel Xeon).", "r²SCAN+rVV10 single point with band energies, 2 runs (11 atoms, 64 k-points, spin-polarised, cell with vacuum): 52 s (bands at 51 k-points) and 66 s (bands at 61 k-points) on 16 vCPUs (Intel Xeon).", "Together these used 5.2 vCPU-hours."]}}